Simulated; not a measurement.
{"formula": "CdCr2(P2O7)2", "space_group": "P-1", "property": "effective masses", "method": {"name": "r²SCAN+U without spin–orbit coupling or phonons, as the bare bands' conductivity masses, averaged over each edge's carriers at 300 K", "program": "The DFT code and BoltzTraP2 26.3.1"}, "notes": ["A carrier's mass is the harmonic mean over directions.", "The distance to the next band is the least at one k-point, among the states within 0.1 eV of the edge.", "A density-of-states mass is that of one band with both spins which would hold as many carriers.", "The moments are held in their order, which a real crystal may have lost at 300 K. Another order, even of nearly the same energy, can halve or double a heavy mass.", "These masses can depend strongly on the U, and with the same U two codes differed by a quarter in one of our tests. Real carriers in such a crystal may hop as small polarons, which are left out.", "Coordinates of k are in the reciprocal axes of the conventional cell.", "The remaining notes are on the crystal's structure and ground state.", "In our tests on oxides, the gap in r²SCAN with a U missed measured ones by 0.5 eV on average, and was about as often too wide as too narrow.", "r²SCAN+U can choose the wrong magnetic order, or give one to a crystal that really has none."], "caution": "Some of these results are doubtful; see the notes after them.", "values": {"electron_mass_mₑ": 1.8, "electron_masses_by_direction_mₑ": {"along [1−1−1]": 0.77, "at 3° from [01−1]": 3.0, "at 22° from the normal to the bc plane": 12}, "electron_density_of_states_mass_mₑ": 1.6, "effective_density_of_conduction_states_at_300_K_per_cm3": 5.1e+19, "conduction_bottom_at": "Γ", "distance_to_the_next_conduction_band_of_its_spin_eV": 0.19, "distance_to_the_conduction_bottom_of_the_other_spin_eV": 0.09, "hole_mass_mₑ": 4.6, "hole_masses_by_direction_mₑ": {"at 8° from a": 2.2, "at 16° from c": 9.5, "at 17° from the normal to the ac plane": 11}, "hole_density_of_states_mass_mₑ": 2.8, "effective_density_of_valence_states_at_300_K_per_cm3": 1.2e+20, "valence_top_at": "zone-boundary point k = (0.5, −0.5, 0)", "distance_to_the_next_valence_band_of_its_spin_eV": 0.13, "distance_to_the_valence_top_of_the_other_spin_eV": 1.07}, "structure": {"cell": {"a": 4.758, "b": 6.928, "c": 7.724, "alpha": 90.28, "beta": 91.39, "gamma": 107.28}, "sites": [["Cd", "1a", 0, 0, 0], ["Cr", "1b", 0, 0, 0.5], ["Cr", "1e", 0.5, 0.5, 0], ["P", "2i", 0.046, 0.6247, 0.755], ["P", "2i", 0.3854, 0.7796, 0.2915], ["O", "2i", 0.1056, 0.8026, 0.6391], ["O", "2i", 0.1031, 0.3316, 0.0781], ["O", "2i", 0.1827, 0.9167, 0.2825], ["O", "2i", 0.1869, 0.558, 0.3402], ["O", "2i", 0.3208, 0.5663, 0.7925], ["O", "2i", 0.3839, 0.1776, 0.5676], ["O", "2i", 0.5009, 0.7671, 0.1077]], "relaxed_in": "r²SCAN+U (U = 1 eV on Cr)", "starting_structure": "a guess, made by putting other elements into another crystal's structure, and relaxing or resizing it with learned potentials"}, "ground_state": {"method": "r²SCAN+U", "program": "dft", "energy_above_hull_meV_per_atom": 0, "magnetic_order": "ferromagnetic", "kind_of_order_is_decided_in_this_method": false}, "notes_on_the_results": {"notes": ["The remaining notes are on the crystal's structure and ground state.", "The magnetic order is undecided, since the lowest states are too close to rank with confidence.", "The gap depends on the order: in r²SCAN+U and on the same k-points, another state, with opposed spins and no net moment, has a gap that is 0.17 eV wider."], "on_the_method": {"known_error": "We have no test on magnets or on bands as narrow as its holes', whose masses depend strongly on the functional and the U, and whose real carriers often hop as small polarons."}}, "run_times": {"this_property": ["r²SCAN+U single point with band energies, 5 runs (21 atoms, 192 k-points, spin-polarised): from 31 s to 73 s (both of those: bands at 320 k-points) on 16 vCPUs, summing to 4.3 min.", "BoltzTraP2, band interpolation and Boltzmann transport (21 atoms, 8 bands, 625 irreducible k-points): 10 s on 4 vCPUs (Intel Xeon).", "Together these used 70 vCPU-minutes."]}}